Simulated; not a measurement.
{"formula": "CaGa4O7", "space_group": "C2/c", "property": "point defect", "of": {"defect": "Pm on Ca's site"}, "method": {"name": "r²SCAN supercell at one k-point, searched from several starting structures in PBEsol, corrected for its size, and set against HSE06's band edges, with the 4f electrons of Pm held in the core, as many as Pm³⁺ has", "program": "VASP 6.6.1, with our DFT code for the band edges and the permittivity, and pydefect 0.10.1 for the correction", "known_error": "This sort of defect wasn't checked systematically, but donors' levels deeper than 0.1 eV were 0.4 eV from measured ones on average, and anion vacancies' 0.6 eV; any level at which the 4f shell of Pm gains or loses an electron is missing, and so is any charge that needs one; formation energies were 0.5 eV off for Schottky and Frenkel pairs, nearly all in halides, and a like calculation of neutral oxygen vacancies was 0.8 eV off."}, "notes": ["Charges from +1 to −1 were calculated, in a supercell of 96 atoms whose images lie 10.7 Å apart. There, at one mean-value k-point, away from Γ, VASP relaxed ten defect structures with PBEsol, and then, with r²SCAN, the best at each charge that the defect held. A relaxation stops, often at its first step in the second functional, once it is predicted to gain under 4 meV more in the first or 8 meV in the second, and that gain is counted. One that runs out of steps may have up to 50 meV left. The size correction (after Kumagai and Oba) uses a static permittivity of 7.0 to 15.1 by axis.", "Only the nearest neighbours are listed, so longer bonds may be left out.", "The remaining notes are on the crystal's structure and ground state.", "The gap in r²SCAN is typically 20 to 30% too narrow, by our tests."], "caution": "Some of these results are doubtful; see the notes after them.", "values": {"stable_charges": null, "transition_levels": null, "formation_energy_with_fermi_level_at_valence_band_top_eV": null, "formation_energy_with_fermi_level_in_mid_gap_eV": null}, "structure": {"cell": {"a": 13.113, "b": 9.119, "c": 5.617, "beta": 104.78}, "sites": [["Ca", "4e", 0, 0.2066, 0.25], ["Ga", "8f", 0.121, 0.4365, 0.7447], ["Ga", "8f", 0.16, 0.0852, 0.8134], ["O", "4e", 0, 0.464, 0.25], ["O", "8f", 0.1136, 0.25, 0.6355], ["O", "8f", 0.1141, 0.0659, 0.0935], ["O", "8f", 0.1929, 0.4384, 0.0801]], "relaxed_in": "r²SCAN", "starting_structure": "a measured one from the Crystallography Open Database"}, "ground_state": {"method": "r²SCAN", "program": "our DFT code", "energy_above_hull_meV_per_atom": 0, "magnetic_order": "none"}, "notes_on_the_results": {"notes": ["The band edges are HSE06's, by our DFT code, 4.5 eV apart. Aligned by the mean electrostatic potential, HSE06's valence-band top lies 0.79 eV below r²SCAN's, and its conduction-band bottom 0.38 eV above r²SCAN's, whose gap is 3.30 eV with the supercell's settings. Unless it is said below, a deep level stays put while those edges move, so its depth changes by that edge's shift.", "The defect's levels aren't settled, since at a charge of −1 the whole cell rearranged. Started from the same rearrangement, the perfect supercell gains nothing that matters in PBEsol, so the rearrangement is the defect's own, and reaches too far for this cell.", "The study goes on without counting those runs of the defect, so none of the numbers below is settled. That leaves no calculated state at a charge of −1, though one there may be stable. It may lie far lower, so any formation energy below may be far too high, and any charge beyond those that were calculated is a guess. As the Fermi level rises through the gap, the defect's charge goes from +1 to 0. (+1/0) is shallow: no deeper state of its electron was found, and a hydrogen-like model with a calculated band mass of 0.37 free-electron masses binds it by roughly 0.056 eV.", "At a charge of +1, it has 5 O at 2.27 to 2.40 Å, where Ca had 5 O at 2.31 to 2.35 Å.", "Formation energy, not settled: −0.84 eV with the Fermi level in mid-gap (−3.08 eV at the valence-band top and 1.34 eV at the conduction-band bottom), under the conditions of growth that favour the defect most, with chemical potentials, counted from the elements at 0 K, of −4.71 eV for Pm and −3.44 eV for Ca, in equilibrium with solid Ga₂O₃ from the Materials Project, solid GaO from our own calculations and solid Pm₃Ga₅O₁₂ from OQMD. Where the energy is below zero, the defect would form until it had moved the Fermi level.", "At a charge of −1 at least one starting structure didn't settle, or rearranged the whole cell, and is left out. The 4f electrons of Pm are held in the core, so any band edge, level or trapping that they would bring is left out. At a charge of −1 the extra electrons spread widely from each of the search's usual starting structures that settled in PBEsol, whose conduction band lies too low. So four distorted starting structures were relaxed again at a k-point where that band lies 0.74 eV higher. The lowest structure that kept those electrons localised is the best at that charge back at the usual k-point, but its distortion reaches too far for this cell. A DX centre isn't ruled out.", "These further numbers aren't settled. A state at a charge of −1 isn't counted, since the whole cell rearranged. If it is counted, then by r²SCAN's own states, at +1 and −1, the uncounted state at a charge of −1 misses being stable by 0.03 eV."]}, "run_times": {"this_property": ["Our DFT code, r²SCAN single point (24 atoms, 32 k-points): 11 s on 4 vCPUs (Intel Xeon 6975P-C).", "Our DFT code, HSE06 single point with band energies (24 atoms, 24 k-points, bands at 1 k-point): 82 s on 16 vCPUs (AMD EPYC).", "Our DFT code, r²SCAN single point with band energies (24 atoms, 60 k-points, bands at 4 k-points): 18 s on 4 vCPUs (Intel Xeon 6975P-C).", "Our DFT code, r²SCAN DFPT Γ-point phonons, permittivity and Born charges with their ground state (24 atoms, 32 k-points, further k-points of its own for the field's response): 77 s on 16 vCPUs (AMD EPYC).", "pydefect, finite-size charge corrections, 11 runs: 2 to 3 s each on 4 vCPUs (AMD EPYC), summing to 28 s.", "Its runs, timed or not, include those on the perfect crystal, and any on an element, but not those behind its hull of competing phases."]}}